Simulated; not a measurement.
{"formula": "Sc6CrO12", "space_group": "R-3", "property": "refractive index and optical absorption", "method": {"name": "r²SCAN by independent particles, moved to HSE06's gap, without excitons, local fields, phonons or spin–orbit coupling", "program": "dft", "known_error": "In our tests on 54 crystals with direct gaps over 1.2 eV, it missed the refractive index measured below the gap by 3% on average, while Abbe numbers were about a quarter too high, and absorption near the edge was often only half the measured."}, "notes": ["The onsets share the error of HSE06's gap. In our tests on eight compounds of Cr, Fe, Co or Ni without moments, HSE06's gap was always wider than the measured one, by 0.5 to 2.3 eV, about as much as it lay above plain r²SCAN's."], "values": {"refractive_index_at_long_wavelengths": 2.59, "electronic_permittivity": 6.69, "refractive_index_at_589_nm": 3.83, "refractive_index_at_589_nm_by_polarisation": {"across c": 3.91, "along c": 3.74}, "birefringence_at_long_wavelengths": 0.012, "birefringence_at_589_nm": 0.176, "abbe_number": null, "onset_of_direct_absorption_at_1_per_μm_eV": 1.99, "onset_above_band_gap_eV": 0.06, "onset_of_direct_absorption_at_10_per_μm_eV": 2.06, "direct_absorption_at_589_nm_per_μm": 14, "efficiency_of_an_ideal_solar_cell_0.5_μm_thick_by_direct_absorption_percent": 22.3}, "structure": {"cell": {"a": 9.105, "c": 8.683}, "sites": [["Sc", "18f", 0.0392, 0.2549, 0.6417], ["Cr", "3a", 0, 0, 0], ["O", "18f", 0.0321, 0.1821, 0.8837], ["O", "18f", 0.0272, 0.2198, 0.3967]], "relaxed_in": "r²SCAN", "starting_structure": "a guess, made by putting other elements into a known structure and scaling its cell"}, "ground_state": {"method": "r²SCAN", "program": "dft", "energy_above_hull_meV_per_atom": 89, "magnetic_order": "none"}, "notes_on_the_results": {"notes": ["Every transition is moved up by 0.84 eV, which makes the least direct gap 1.98 eV, as in HSE06. The band gap in HSE06 is 1.93 eV, and without phonons nothing is absorbed between the two.", "The transition across r²SCAN's least direct gap, at Γ, is weak: its Kane energy 2|p|²/m is 0.27 eV, as a mean over polarisations (0.16 across c and 0.50 along c). That is summed over the 3 transitions within about 0.03 eV of the lowest. The first transition at that point whose mean Kane energy is 1 eV or more lies 3.04 eV higher. But absorption is strong just above that gap, so the transition across the least direct gap doesn't describe the edge.", "The polarisations' onsets lie close together: their spread, from where one reaches 1 per μm to where all do, is 0.03 eV.", "Up to 9 eV, the mean ε₂, smoothed by 0.1 eV, has peaks of 9.0 at 2.3 eV, 3.9 at 5.5 eV and 6.6 at 8.4 eV.", "Light of 589 nm lies above the direct gap, so the index there is the real part of a complex one, which we haven't tested and which can change fast with the wavelength. The mean index doesn't rise from 656 nm to 486, where it is 3.26 and 2.70, so it has no Abbe number.", "Sunlight (AM1.5G) offers 16.3 mA/cm² above the band gap of 1.93 eV, of which a film 500 nm thick on a mirror, with no reflection at its front, absorbs 14.9 by direct transitions. With only the radiative loss of a perfect absorber with that gap, a film's efficiency would be 22.3%.", "The remaining notes are on the crystal's structure and ground state.", "At its size, the gap in r²SCAN is typically 20 to 40% too narrow, by our tests, and can be under half the real one."]}, "run_times": {"this_property": ["HSE06 single point with band energies (19 atoms, 81 k-points, bands at 8 k-points): 35 s on 16 vCPUs (AMD EPYC).", "r²SCAN single point with independent-particle optics (19 atoms, 100 k-points, 161 bands, k·p interpolation between the k-points): 63 s on 4 vCPUs (AMD EPYC).", "r²SCAN single point with independent-particle optics (19 atoms, 100 k-points, 1 k-point for the optics, 59 empty bands): 20 s on 4 vCPUs (AMD EPYC).", "Together these used 15 vCPU-minutes."]}}